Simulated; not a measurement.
{"formula": "Y5ScMg4", "space_group": "P4/mmm", "property": "electric field gradients and quadrupole couplings", "method": {"name": "r²SCAN", "program": "dft", "known_error": "In our tests on 74 crystals, none a known magnet or with a U, 83 quadrupole couplings lay typically 10% from the measured ones, but small ones can be far off, and in four salts with nearly degenerate d orbitals Fe's Mössbauer splittings were mostly 1.6 to 3 times too large."}, "notes": ["The gradients are for atoms at rest. Vzz is the tensor's principal value of largest size. A coupling is the size of eQVzz/h, for the isotope's tabulated quadrupole moment Q (Stone, IAEA, INDC(NDS)-0833, 2021). A site's number counts its element's sites in the structure's order.", "The gradients are those of the magnetic state, whose order, uneven filling of the orbitals or slight distortion can give a site a gradient or an asymmetry that the structure's symmetry forbids. Where it makes a site's atoms differ, the largest is given. An NQR line leaves out the hyperfine field of that order, which would split it.", "The remaining notes are on the crystal's structure and ground state.", "r²SCAN can give a metal moments that are too large, or that the real one lacks, and can choose the wrong order."], "caution": "Some of these results are doubtful; see the notes after them.", "structure": {"cell": {"a": 3.753, "c": 19.921}, "sites": [["Y", "1a", 0, 0, 0], ["Y", "2g", 0, 0, 0.1957], ["Y", "2g", 0, 0, 0.3947], ["Sc", "1d", 0.5, 0.5, 0.5], ["Mg", "2h", 0.5, 0.5, 0.0982], ["Mg", "2h", 0.5, 0.5, 0.2949]], "relaxed_in": "r²SCAN", "starting_structure": "a calculated one from the Alexandria database"}, "values": {"sites": {"Y1": {"Vzz_1e21_V_per_m2": -0.5, "asymmetry": 0.0}, "Y2": {"Vzz_1e21_V_per_m2": -0.6, "asymmetry": 0.0}, "Y3": {"Vzz_1e21_V_per_m2": -1.39, "asymmetry": 0.0}, "Sc": {"Vzz_1e21_V_per_m2": 1.0, "asymmetry": 0.0, "Vzz_axis": "along c", "isotope": "45Sc", "quadrupole_coupling_size_MHz": 5.34, "highest_NQR_line_MHz": 1.14}, "Mg1": {"Vzz_1e21_V_per_m2": 0.04}, "Mg2": {"Vzz_1e21_V_per_m2": -0.25, "asymmetry": 0.0, "isotope": "25Mg", "quadrupole_coupling_size_MHz": 1.21, "highest_NQR_line_MHz": 0.362}}}, "ground_state": {"method": "r²SCAN", "program": "dft", "energy_above_hull_meV_per_atom": 21, "magnetic_order": "antiferromagnetic"}, "notes_on_the_results": {"notes": ["At Y1, Y2, Y3, Mg1 and Mg2, a coarser mesh of k-points may change the gradient by up to a quarter, or by 0.04 × 10²¹ V/m² where it is small.", "At Mg1 the asymmetry comes out as 0.00, and 25Mg's coupling and highest NQR line as 0.187 and 0.056 MHz. Only Vzz is given as a value, and it shows only that the gradient is near zero, since in a metal so small a one may be mostly the k-mesh's noise."]}, "run_times": {"this_property": ["r²SCAN single point with electric field gradients, 2 runs (20 atoms, spin-polarised): 94 s (196 k-points) and 2.6 min (324 k-points) on 16 vCPUs (AMD EPYC)."]}}